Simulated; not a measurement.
{"material": "amorphous Lu₀.₈B₀.₂O₁.₅ on GaN", "family": "amorphous insulators on GaN and silicon carbide", "design": {"channel": "GaN", "host": "Lu", "guest": "B", "share": 0.2, "nitrogen": 0}, "what": "one cell of amorphous Lu₀.₈B₀.₂O₁.₅", "formula": "Lu32B8O60", "method": "Quenched from the melt with the learned potential PET-MAD, which also gave the vibrations, and relaxed with its cell in r²SCAN (our DFT code). The gap with vibrations is from one snapshot, so its difference from the gap at rest is noisy. A gap is at Γ. It passes over one filled level for every 20 anions, and up to as many empty ones that are spread over fewer than ten atoms. The optical permittivity is from r²SCAN in VASP.", "check_against_measurements": {"summary": "Barriers for holes were compared with 18 photoemission values from three groups, mostly of simple oxides on GaN. A change of insulator within one group's values was 0.63 eV off, against 1.03 eV for predicting no change, but among the metal oxides alone it was hardly better than predicting no change. Barriers for electrons failed the same check (1.6 eV off, no better than no change), and oxynitrides, the interface's own dipole and the other properties are unchecked.", "properties": {"barrier for holes": {"bar": "missed, with an error in a change of 0.63 eV, where 0.5 was allowed and predicting no change gives 1.03", "least_change_taken_as_resolved": "0.65 eV"}}, "failed": {"barrier for electrons": "an error in a change of 1.63 eV, against a bar of 0.50 and 1.60 for predicting no change"}}, "known_limit": "Against 12 measured cases on GaN and SiC, ten of this method's conduction edges were within about 0.8 eV, as often high as low. MgO's was about 3 eV too low, and that of an oxide of Al and Ti 1.5 eV too high. So a change in the barrier for electrons between insulators was no better than predicting none.", "caveats": ["By our own rule, a cell is partly crystallised if its cations' strongest Bragg peak is over half a perfect crystal's. Glassy ones have 0.15 to 0.4 of it, and some lie between.", "The hybrid's gaps of these glasses can miss those of real films by about 2 eV either way. Silica's is 9.9 eV against a measured 8.9 (Afanas'ev and Stesmans, 2000), and MgO's barriers on GaN are 2.3 eV for holes and 0.1 for electrons, against a measured 1.2 and 2.8 (Supardan and colleagues, 2019)."], "quench_ps": 14.7, "partly_crystallised": false, "density_g_cm3": 8.765, "optical_permittivity_zz": 3.585, "gap_ev": {"r2scan": 4.364, "hse06": 5.528, "dielectric_dependent_pbe0": 6.543, "dielectric_dependent_pbe0_with_vibrations": 6.035}, "cations": {"B": {"anions_around": 3.25, "median_bond_angstrom": 1.389}, "Lu": {"anions_around": 6.656, "median_bond_angstrom": 2.253}}, "largest_force_left_ev_angstrom": 0.051, "structure_from_learned_potential": {"lattice_angstrom": [[10.787, 0.0, 0.0], [0.0, 10.787, 0.0], [0.0, 0.0, 10.787]], "sites_fractional": [["O", 0.3532, 0.677, 0.5013], ["Lu", 0.4784, 0.7927, 0.6138], ["Lu", 0.6713, 0.1052, 0.5049], ["Lu", 0.1942, 0.8311, 0.7634], ["O", 0.83, 0.8413, 0.664], ["O", 0.2914, 0.4759, 0.3295], ["O", 0.7966, 0.2409, 0.4277], ["Lu", 0.1172, 0.7076, 0.0495], ["B", 0.0424, 0.7318, 0.5185], ["Lu", 0.9828, 0.6024, 0.7706], ["O", 0.6891, 0.8079, 0.8952], ["O", 0.8828, 0.3404, 0.1915], ["Lu", 0.2132, 0.1679, 0.0882], ["Lu", 0.8743, 0.1748, 0.0584], ["O", 0.2928, 0.3482, 0.9967], ["O", 0.5678, 0.5315, 0.0016], ["O", 0.757, 0.3827, 0.6723], ["O", 0.5495, 0.3644, 0.8153], ["Lu", 0.7083, 0.3275, 0.2792], ["O", 0.3331, 0.965, 0.1161], ["Lu", 0.6874, 0.5119, 0.8372], ["B", 0.8009, 0.7281, 0.6045], ["O", 0.5163, 0.4161, 0.4642], ["O", 0.5201, 0.5793, 0.6904], ["O", 0.7915, 0.6226, 0.6905], ["Lu", 0.2139, 0.1206, 0.5921], ["O", 0.3131, 0.4901, 0.7076], ["Lu", 0.9254, 0.9807, 0.5532], ["O", 0.8118, 0.1226, 0.649], ["Lu", 0.1693, 0.3548, 0.8329], ["O", 0.4109, 0.2024, 0.1497], ["O", 0.2954, 0.6254, 0.1058], ["Lu", 0.9269, 0.2995, 0.5944], ["O", 0.0508, 0.2058, 0.7438], ["O", 0.9088, 0.0891, 0.8767], ["O", 0.7493, 0.504, 0.3676], ["O", 0.3189, 0.9518, 0.6663], ["Lu", 0.2376, 0.8175, 0.3713], ["O", 0.3096, 0.2187, 0.7469], ["O", 0.0384, 0.1416, 0.4956], ["O", 0.8295, 0.7421, 0.2592], ["Lu", 0.6964, 0.2227, 0.7899], ["Lu", 0.6763, 0.5149, 0.5448], ["O", 0.3178, 0.0195, 0.4198], ["Lu", 0.4308, 0.0625, 0.7955], ["O", 0.8757, 0.89, 0.0566], ["B", 0.2829, 0.9453, 0.001], ["O", 0.0979, 0.7004, 0.639], ["O", 0.0317, 0.7704, 0.8729], ["B", 0.0008, 0.0991, 0.787], ["O", 0.0139, 0.4118, 0.4368], ["O", 0.7013, 0.1634, 0.1571], ["Lu", 0.0084, 0.2436, 0.3251], ["O", 0.0922, 0.5257, 0.9232], ["O", 0.7878, 0.3384, 0.933], ["O", 0.6134, 0.8767, 0.164], ["O", 0.5733, 0.9168, 0.7426], ["O", 0.2541, 0.0425, 0.9251], ["O", 0.2795, 0.294, 0.5158], ["Lu", 0.5427, 0.0565, 0.1081], ["O", 0.0082, 0.0955, 0.1853], ["O", 0.2596, 0.8265, 0.9631], ["O", 0.5599, 0.1489, 0.9308], ["O", 0.3561, 0.7045, 0.7587], ["O", 0.5263, 0.9393, 0.4676], ["Lu", 0.9355, 0.4453, 0.0267], ["Lu", 0.9311, 0.5765, 0.3388], ["Lu", 0.7449, 0.741, 0.0786], ["Lu", 0.2089, 0.4577, 0.1474], ["O", 0.1026, 0.6564, 0.4228], ["B", 0.5651, 0.5308, 0.127], ["Lu", 0.4281, 0.7741, 0.1007], ["O", 0.4969, 0.9074, 0.9444], ["B", 0.4441, 0.0284, 0.4207], ["O", 0.0581, 0.2814, 0.0026], ["Lu", 0.4403, 0.3384, 0.6467], ["O", 0.1155, 0.8246, 0.212], ["O", 0.674, 0.7261, 0.5307], ["B", 0.5876, 0.8748, 0.8612], ["Lu", 0.666, 0.8251, 0.3489], ["O", 0.0553, 0.44, 0.6795], ["Lu", 0.9456, 0.9126, 0.2381], ["O", 0.0416, 0.9884, 0.7335], ["O", 0.5353, 0.423, 0.1896], ["O", 0.8334, 0.6004, 0.9535], ["O", 0.4144, 0.7749, 0.2936], ["O", 0.5832, 0.6382, 0.1902], ["O", 0.506, 0.1347, 0.3804], ["Lu", 0.1836, 0.4968, 0.523], ["O", 0.1882, 0.2753, 0.2497], ["O", 0.5498, 0.166, 0.6535], ["O", 0.9052, 0.6974, 0.513], ["Lu", 0.8776, 0.8881, 0.8553], ["Lu", 0.4438, 0.5849, 0.3528], ["B", 0.3932, 0.5894, 0.722], ["O", 0.0676, 0.8627, 0.4847], ["Lu", 0.486, 0.3277, 0.0015], ["O", 0.0346, 0.5553, 0.1655], ["O", 0.7951, 0.9658, 0.4005], ["Lu", 0.3703, 0.2858, 0.3384]]}, "structure_after_r2scan": {"lattice_angstrom": [[10.376, 0.185, 0.006], [0.185, 10.98, -0.212], [0.006, -0.212, 11.057]], "sites_fractional": [["O", 0.379, 0.681, 0.4965], ["Lu", 0.4872, 0.8027, 0.6154], ["Lu", 0.6735, 0.1139, 0.4942], ["Lu", 0.1895, 0.8207, 0.7436], ["O", 0.8293, 0.8394, 0.6706], ["O", 0.3068, 0.4848, 0.3251], ["O", 0.7935, 0.2551, 0.4275], ["Lu", 0.1035, 0.7245, 0.0484], ["B", 0.0524, 0.7196, 0.5268], ["Lu", 0.9847, 0.586, 0.7752], ["O", 0.6959, 0.8171, 0.9092], ["O", 0.8771, 0.3535, 0.1971], ["Lu", 0.2095, 0.1774, 0.0936], ["Lu", 0.8645, 0.1892, 0.0571], ["O", 0.292, 0.3466, 1.0], ["O", 0.5441, 0.5232, 0.9842], ["O", 0.7556, 0.3771, 0.677], ["O", 0.5417, 0.3499, 0.8142], ["Lu", 0.696, 0.3421, 0.2854], ["O", 0.3233, 0.9767, 0.1157], ["Lu", 0.6782, 0.4996, 0.8341], ["B", 0.8031, 0.729, 0.6039], ["O", 0.5284, 0.396, 0.4545], ["O", 0.5331, 0.5648, 0.6878], ["O", 0.8024, 0.6195, 0.6799], ["Lu", 0.2185, 0.115, 0.5833], ["O", 0.3178, 0.4944, 0.6888], ["Lu", 0.9285, 0.9655, 0.5572], ["O", 0.8157, 0.1182, 0.6379], ["Lu", 0.162, 0.338, 0.8412], ["O", 0.412, 0.2107, 0.1538], ["O", 0.2905, 0.6418, 0.104], ["Lu", 0.929, 0.292, 0.5966], ["O", 0.0331, 0.1999, 0.7523], ["O", 0.8847, 0.0887, 0.8771], ["O", 0.7225, 0.5306, 0.3621], ["O", 0.3218, 0.9503, 0.6705], ["Lu", 0.2463, 0.8069, 0.3811], ["O", 0.3052, 0.2183, 0.7378], ["O", 0.0373, 0.1325, 0.4908], ["O", 0.8334, 0.748, 0.2592], ["Lu", 0.7009, 0.2105, 0.7887], ["Lu", 0.6829, 0.5127, 0.5494], ["O", 0.3114, 0.0056, 0.4264], ["Lu", 0.4266, 0.065, 0.7985], ["O", 0.9161, 0.8581, 0.0532], ["B", 0.2772, 0.958, 0.9984], ["O", 0.101, 0.6628, 0.6359], ["O", 0.0358, 0.7561, 0.8576], ["B", 0.9856, 0.0959, 0.7919], ["O", 0.9995, 0.4175, 0.445], ["O", 0.692, 0.1786, 0.1628], ["Lu", 0.0004, 0.2481, 0.3286], ["O", 0.0893, 0.515, 0.9292], ["O", 0.7745, 0.3385, 0.94], ["O", 0.6249, 0.8879, 0.1691], ["O", 0.5759, 0.9154, 0.7569], ["O", 0.2602, 0.059, 0.9291], ["O", 0.2769, 0.2889, 0.5105], ["Lu", 0.5414, 0.0591, 0.1093], ["O", 0.0002, 0.1031, 0.183], ["O", 0.2423, 0.8447, 0.9589], ["O", 0.5706, 0.14, 0.932], ["O", 0.3645, 0.704, 0.7482], ["O", 0.5316, 0.9431, 0.4746], ["Lu", 0.9302, 0.4491, 0.032], ["Lu", 0.9267, 0.5845, 0.3378], ["Lu", 0.7536, 0.7404, 0.0785], ["Lu", 0.217, 0.4739, 0.1469], ["O", 0.1093, 0.6529, 0.4214], ["B", 0.558, 0.5371, 0.1046], ["Lu", 0.4206, 0.7864, 0.1056], ["O", 0.4904, 0.9084, 0.9527], ["B", 0.4411, 0.0226, 0.4232], ["O", 0.0472, 0.2771, 0.001], ["Lu", 0.4426, 0.3304, 0.6429], ["O", 0.1194, 0.8298, 0.2289], ["O", 0.676, 0.7286, 0.5344], ["B", 0.5871, 0.8778, 0.8723], ["Lu", 0.662, 0.8256, 0.3498], ["O", 0.0613, 0.4213, 0.6842], ["Lu", 0.9443, 0.9221, 0.2344], ["O", 0.0346, 0.985, 0.7447], ["O", 0.5372, 0.4383, 0.1766], ["O", 0.8235, 0.5932, 0.9472], ["O", 0.4343, 0.7767, 0.2964], ["O", 0.5861, 0.6461, 0.1585], ["O", 0.494, 0.1248, 0.377], ["Lu", 0.1788, 0.4904, 0.5273], ["O", 0.1788, 0.2938, 0.2499], ["O", 0.5518, 0.1576, 0.6517], ["O", 0.9097, 0.7123, 0.5086], ["Lu", 0.8811, 0.8843, 0.8554], ["Lu", 0.4712, 0.5841, 0.347], ["B", 0.4, 0.5881, 0.7091], ["O", 0.1, 0.847, 0.5318], ["Lu", 0.4947, 0.3222, 0.0023], ["O", 0.0292, 0.5667, 0.1646], ["O", 0.8011, 0.9668, 0.402], ["Lu", 0.3693, 0.2923, 0.3383]]}, "run_times": ["r²SCAN and HSE06 on the channel's crystal in our DFT code (4 atoms): 11 s on 16 vCPUs (Intel Xeon).", "melt, quench and vibrations of the glass with PET-MAD, 6 runs (100 atoms): 1,889 to 2,321 s each on 4 vCPUs (AMD EPYC).", "r²SCAN relaxation of the glass in our DFT code, 6 runs (100 atoms): 210 to 1,220 s each on 16 vCPUs (AMD EPYC, Intel Xeon).", "levels of the glass in our DFT code, once with HSE06 and twice with dielectric-dependent PBE0, 6 runs (100 atoms): 489 to 1,561 s each on 16 vCPUs (Intel Xeon).", "melt and quench of the insulator on the channel with PET-MAD, 10 runs (287 atoms): 916 to 2,690 s each on 16 vCPUs (AMD EPYC, Intel Xeon).", "r²SCAN relaxation of the stack in our DFT code, 10 runs (377 atoms): 403 to 1,045 s each on 16 vCPUs (Intel Xeon)."]}